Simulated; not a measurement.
{"material": "amorphous Si₉₄La₆ oxynitride with 35% N", "nominal_atomic_percent": {"La": 2.24, "N": 21.92, "O": 40.72, "Si": 35.12}, "how_its_cells_were_made": "The learned potential PET-MAD-S 1.6 cooled 6 melts of about 101 atoms (starting temperature 3800 to 4100 K) at 85 to 90 K/ps, with its pressure corrected to DFT's, to 45% of their starting temperature, and then to 300 K in a few ps. VASP, in r²SCAN+rVV10 without spin, then relaxed each glass's atoms and volume at 0 K. Springs kept the hot anions from pairing. So fast a quench leaves more disorder than a real glass has, and the composition may really crystallise or unmix.", "cells": 6, "density": {"method": "The volume that VASP's r²SCAN+rVV10 gave after the learned potential's quench.", "known_error": "It was 4% from the measured density (root mean square) in 45 oxide glasses and dense films.", "g_per_cm3": 2.8}, "thermal_conductivity": {"method": "Calculated by the harmonic theory of Allen and Feldman, in r²SCAN+rVV10 without spin, by our plane-wave PAW DFT code. That relaxed each cell's atoms again at its volume, to 0.003 eV/Å, and found its force constants by perturbation theory, at 500 eV and Γ. They were interpolated to 4×4×4 wavevectors, with the long-ranged forces of the Born charges. A mode's diffusivity sums its couplings to the others by the heat flux, and we gave that sum's delta function a Gaussian's standard deviation of 1.5 to 1.6 meV, which is four spacings of the lower half of the modes. The modes have Bose–Einstein statistics, and the structure is frozen at every temperature. Anharmonicity, the long free paths of sound waves, any electrons' heat and a film's interfaces are left out.", "known_error": "It usually reads low, and it failed its check on films. For about 55 bulk oxide glasses at room temperature, it gave a median 0.8 of the measured value, and 0.65 to 1.1 for eight in ten. About a quarter of those were measured as diffusivities, which we multiplied by our own heat capacities. For 19 oxide and nitride films the median was 0.8 too, but that range was 0.5 to 1.6, and it predicted the changes between one laboratory's films no better than assuming none. In–Zn and In–Ga–Zn oxides read 0.45 to 0.75, and no oxide of Hf or Zr could be checked. Other temperatures are nearly unchecked, and the cold values can be much lower still, as Si₃N₄'s was at 100 K.", "numerical_tests": "In tests on three to fourteen oxide cells each, other k-points, a higher cutoff or HSE06 moved the value at 300 K by under 2%. Twice the atoms moved Al₂O₃'s by 2%, and SiO₂'s by −1 ± 8%. VASP's force constants, with our own sum, agreed within 3% in two cells.", "at_300_k_w_per_m_k": 0.967, "its_standard_error_over_the_cells": 0.03, "by_cell_at_300_k_w_per_m_k": {"1": 0.857, "2": 0.97, "3": 0.95, "4": 0.959, "5": 0.988, "6": 1.08}, "thermal_diffusivity_at_300_k_mm2_per_s": 0.529, "by_temperature_w_per_m_k": {"100 K": 0.412, "150 K": 0.617, "200 K": 0.769, "250 K": 0.882, "300 K": 0.967, "400 K": 1.09, "500 K": 1.16, "600 K": 1.21}}, "minimum_thermal_conductivity": {"method": "Cahill and Pohl's formula, for comparison, with the speeds of sound from Voigt's averages of VASP's r²SCAN+rVV10 elastic constants. For those a learned potential proposed how the ions follow a strain.", "known_error": "For about 75 oxides and nitrides, the value at 300 K was a median 1.0 times the measured one, and 0.7 to 1.6 for eight in ten. Such cells' Young's moduli average about a fifth under the measured ones, so the speeds are probably a tenth low.", "longitudinal_and_transverse_speeds_km_per_s": [7.13, 4.08], "at_300_k_w_per_m_k": 1.2, "at_high_temperature_w_per_m_k": 1.5}, "thermodynamics": {"method": "Our harmonic sums over the same r²SCAN+rVV10 modes of our DFT code, at constant volume.", "known_error": "They weren't checked against measurements. They leave out anharmonicity, expansion, the glass transition and the configurational entropy.", "heat_capacity_j_per_g_k": {"100 K": 0.209, "150 K": 0.345, "200 K": 0.464, "250 K": 0.566, "300 K": 0.652, "400 K": 0.782, "500 K": 0.87, "600 K": 0.929}, "vibrational_entropy_at_300_k_j_per_k_and_mole_of_atoms": 12.9, "zero_point_energy_mev_per_atom": 105.0}, "vibrations": {"method": "Our sums over the same harmonic r²SCAN+rVV10 modes and Allen–Feldman diffusivities of our DFT code, with the cells pooled. A participation ratio is 1 where all atoms share a mode's energy equally.", "known_error": "They weren't checked against measurements. In four cells of various glasses, VASP's wavenumbers agreed within about 5 cm⁻¹ (root mean square). So small a cell describes the lowest band poorly, and overstates a localised mode's participation ratio.", "columns": ["per cent of the modes", "their mean diffusivity in mm²/s", "per cent of the conductivity at 300 K", "their mean participation ratio at Γ", "per cent of the infrared intensity at Γ, by the Born charges of every cell"], "by_wavenumber_per_cm": {"0 to 100": [4.2, 0.872, 11.6, 0.18, 0.3], "100 to 200": [10.6, 0.733, 24.0, 0.43, 0.8], "200 to 300": [11.8, 0.638, 21.6, 0.46, 1.5], "300 to 400": [13.1, 0.544, 18.3, 0.48, 3.8], "400 to 500": [11.6, 0.427, 11.1, 0.47, 8.3], "500 to 600": [6.8, 0.33, 4.2, 0.38, 4.0], "600 to 700": [6.5, 0.334, 3.3, 0.34, 4.4], "700 to 800": [7.9, 0.254, 2.4, 0.31, 8.8], "800 to 900": [7.2, 0.182, 1.2, 0.22, 16.1], "900 to 1000": [6.1, 0.163, 0.7, 0.16, 21.6], "1000 to 1100": [7.1, 0.244, 0.9, 0.2, 19.2], "1100 to 1200": [5.2, 0.266, 0.6, 0.15, 8.2], "1200 to 1300": [1.8, 0.129, 0.1, 0.05, 2.7], "1300 to 1400": [0.2, 0.048, 0.0, 0.03, 0.5]}}, "dielectric_response": {"method": "Perturbation theory in r²SCAN+rVV10 by our DFT code, on a shifted 2×2×2 mesh, with the ions' part from the harmonic modes at Γ. One soft mode can dominate that part in a cell, so these are medians over every cell.", "known_error": "These weren't themselves checked against measurements. In 356 oxide cells both constants were a median 2% above those of a method in VASP, whose static constant erred by about 25% against measured oxides. That one was 1.6 to 1.8 times too high for five of nine films with much La or Zr, and only 0.4 to 0.6 of the four highest measured constants, those of Nb₂O₅, SrTa₂O₆, LaLuO₃ and a bismuth borate.", "electronic_dielectric_constant": 2.87, "static_dielectric_constant": 6.37, "mean_born_charges_e": {"La": 3.84, "N": -2.11, "O": -1.81, "Si": 3.19}}, "run_times": ["r²SCAN+rVV10 relaxation, perturbation theory with a field and Allen–Feldman sums in our DFT code, 6 runs (99 to 104 atoms): 363 to 441 s each on 16 vCPUs (AMD EPYC)."]}